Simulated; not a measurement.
{"formula": "K3WF8", "space_group": "Cmc2_1", "property": "effective masses", "method": {"name": "r²SCAN+U without spin–orbit coupling or phonons, as the bare bands' conductivity masses, averaged over each edge's carriers at 300 K", "program": "The DFT code and BoltzTraP2 26.3.1"}, "notes": ["A carrier's mass is the harmonic mean over directions.", "The distance to the next band is the least at one k-point, among the states within 0.1 eV of the edge.", "A density-of-states mass is that of one band with both spins which would hold as many carriers.", "Spin–orbit coupling on its heavy atoms can change the masses markedly.", "The moments are held in their order, which a real crystal may have lost at 300 K. Another order, even of nearly the same energy, can halve or double a heavy mass.", "Values are capped at 50 mₑ. A heavier mass is only rough, and the interpolation's noise can make it far too light.", "These masses can depend strongly on the U, and with the same U two codes differed by a quarter in one of our tests. Real carriers in such a crystal may hop as small polarons, which are left out.", "Coordinates of k are in the reciprocal axes of the conventional cell.", "The remaining notes are on the crystal's structure and ground state.", "The gap in r²SCAN+U may be too narrow, but a U on Mo or W can also open a gap in a crystal that is really a metal.", "The magnetic orders were compared without spin–orbit coupling, which is strong on W, and can change which is lowest.", "r²SCAN+U can choose the wrong magnetic order, or give one to a crystal that really has none.", "A U can give moments to a compound with one d electron that really has none, as it does the metal SrVO₃, and VO₂, whose ions really pair.", "With a U, an order of the d orbitals can distort a crystal far more than it really does."], "caution": "Some of these results are doubtful; see the notes after them.", "structure": {"cell": {"a": 8.268, "b": 14.215, "c": 6.233}, "sites": [["K", "4a", 0, 0.1548, 0], ["K", "8b", 0.2285, 0.0769, 0.497], ["W", "4a", 0, 0.3356, 0.5053], ["F", "4a", 0, 0.0002, 0.2399], ["F", "4a", 0, 0.2014, 0.4254], ["F", "4a", 0, 0.3383, 0.1923], ["F", "4a", 0, 0.4423, 0.7031], ["F", "8b", 0.1515, 0.2807, 0.7097], ["F", "8b", 0.2011, 0.3981, 0.4204]], "relaxed_in": "r²SCAN+U (U = 3 eV on W)", "starting_structure": "a guess, made by putting other elements into another crystal's structure, and relaxing or resizing it with learned potentials"}, "values": {"electron_mass_mₑ": "over 50", "electron_masses_by_direction_mₑ": {"along c": "over 50", "along a": "over 50", "along b": "over 50"}, "electron_density_of_states_mass_mₑ": 20, "effective_density_of_conduction_states_at_300_K_per_cm3": 2.3e+21, "conduction_bottom_at": "near k = (0, 0, 0.33)", "distance_to_the_next_conduction_band_of_its_spin_eV": 0.0, "distance_to_the_conduction_bottom_of_the_other_spin_eV": 0.59, "hole_mass_mₑ": "over 50", "hole_masses_by_direction_mₑ": {"along b": 44, "along c": "over 50", "along a": "over 50"}, "hole_density_of_states_mass_mₑ": 14, "effective_density_of_valence_states_at_300_K_per_cm3": 1.4e+21, "valence_top_at": "zone-boundary point k = (0, 1, 0)", "distance_to_the_next_valence_band_of_its_spin_eV": 0.0, "distance_to_the_valence_top_of_the_other_spin_eV": 1.07}, "ground_state": {"method": "r²SCAN+U", "program": "dft", "energy_above_hull_meV_per_atom": 0, "magnetic_order": "ferromagnetic", "kind_of_order_is_decided_in_this_method": false}, "notes_on_the_results": {"notes": ["Electrons, whose edge lies at a point near k = (0, 0, 0.33): 80 mₑ along c, 85 along a and 260 along b, with a harmonic mean of 110. Their density-of-states mass, that of one band with both spins which would hold as many carriers as all their valleys do, is 20.1 mₑ. At the edge's own wavevector, the next band of its spin lies 0.02 eV higher. Among the states within 0.1 eV of the edge, that vertical distance falls to zero. The other spin's edge lies about 0.59 eV higher.", "Holes, whose edge lies at the zone-boundary point k = (0, 1, 0): 44.4 mₑ along b, 73 along c and 110 along a, with a harmonic mean of 66. Their density-of-states mass, that of one band with both spins which would hold as many carriers as all their valleys do, is 14.4 mₑ. At the edge's own wavevector, the next band of its spin lies 0.02 eV lower. Among the states within 0.1 eV of the edge, that vertical distance falls to zero. The other spin's edge lies about 1.07 eV lower.", "The remaining notes are on the crystal's structure and ground state.", "The crystal's relaxation began in space group P6_3mc with 24 atoms in the primitive cell, and didn't keep that symmetry.", "The magnetic order is undecided, since the lowest states are too close to rank with confidence."], "on_the_method": {"known_error": "We have no test on magnets or on bands as narrow as its electrons' and holes', whose masses depend strongly on the functional and the U, and whose real carriers often hop as small polarons."}}, "run_times": {"this_property": ["r²SCAN+U single point with band energies, 5 runs (24 atoms, 120 k-points, spin-polarised): from 22 s (bands at 36 k-points) to 79 s (bands at 320 k-points) on 16 vCPUs, summing to 4.5 min.", "BoltzTraP2, band interpolation and Boltzmann transport (24 atoms, 4 bands, 36 irreducible k-points): 2 s on 4 vCPUs (AMD EPYC).", "Together these used 72 vCPU-minutes."]}}